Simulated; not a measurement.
{"formula": "MnPd4Al", "space_group": "C2/m", "property": "relaxed structure and formation energy", "method": {"name": "r²SCAN", "program": "dft", "known_error": "On magnetic metals in our tests, it missed measured formation enthalpies by 0.08 eV per atom and volumes by 2% on average. Its competing phases and elements may have used any of our builds. Put on one zero, their energies agreed within 0.13 meV per atom in nine of ten, but about one magnetic run in fifty ended in another state."}, "notes": ["A learned potential took the relaxation's first steps, and DFT finished it. No distortion of lower symmetry was looked for, except any that an order of spins or orbitals brings, so the crystal may be unstable against one.", "The hull is built from a list of measured and predicted phases of these elements, in the same method. Most of those were relaxed by a learned potential and then loosely by DFT, which in a few left the potential's cell as it was.", "In our tests the cohesive energies of 22 transition metals missed by 0.4 eV per atom on average, and a compound carries its elements' errors in proportion.", "The states at the Fermi level are averaged over about 0.1 eV.", "A label such as Pd1 counts that element's sites, in the structure's order.", "The formation energy is relative to antiferromagnetic δ-Mn (lower in r²SCAN than its usual form), fcc Pd (ferromagnetic in r²SCAN, unlike the real metal; the moments lower that metal by about 10 meV per Pd atom) and fcc Al.", "Our list of phases has no other structure of this formula, so none was compared.", "r²SCAN can give a metal moments that are too large, or that the real one lacks, and can choose the wrong order."], "caution": "Some of these results are doubtful; see the notes after them.", "structure": {"cell": {"a": 10.65, "b": 2.905, "c": 5.889, "beta": 105.91}, "sites": [["Mn", "2a", 0, 0, 0], ["Pd", "4i", 0.3439, 0, 0.1798], ["Pd", "4i", 0.3476, 0, 0.6654], ["Al", "2c", 0, 0, 0.5]], "relaxed_in": "r²SCAN", "before_relaxation": {"source": "a calculated one from the Alexandria database", "space_group": "C2/m", "cell": {"a": 10.741, "b": 2.935, "c": 5.908, "beta": 105.88}, "sites": [["Mn", "2a", 0, 0, 0], ["Pd", "4i", 0.3447, 0, 0.179], ["Pd", "4i", 0.348, 0, 0.6669], ["Al", "2c", 0, 0, 0.5]]}}, "values": {"formation_energy_eV_per_atom": -0.611, "energy_above_hull_meV_per_atom": 31, "cohesive_energy_eV_per_atom": 4.48, "band_gap_eV": 0.0, "states_at_fermi_level_per_eV_per_atom": 0.31, "unenhanced_sommerfeld_coefficient_mJ_per_K2_per_mol_of_atoms": 0.73, "density_g_per_cm3": 9.62, "volume_Å3_per_atom": 14.6, "magnetic_order": "antiferromagnetic", "kind_of_order_is_decided_in_this_method": true, "net_moment_μB_per_formula_unit": 0.0, "dimensions_of_bonding": 3, "is_polar": false, "nearest_neighbours_Å": {"Pd–Al": 2.56, "Mn–Pd": 2.62}, "neighbours": {"Mn": "8 Pd (4 at 2.62 and 4 at 2.64 Å), 2 Mn at 2.91 Å and 2 Al at 2.94 Å [distorted cuboctahedron]", "Pd1": "2 Al at 2.59 Å, 2 Mn at 2.64 Å and 8 Pd at 2.85 to 3.04 Å", "Pd2": "2 Al at 2.56 Å, 2 Mn at 2.62 Å and 8 Pd at 2.83 to 3.04 Å", "Al": "8 Pd (4 at 2.56 and 4 at 2.59 Å), 2 Al at 2.91 Å and 2 Mn at 2.94 Å [distorted cuboctahedron]"}, "lowest_mixture_of_other_formulas": [{"formula": "Mn2Pd5Al", "space_group": "Pbam", "share_of_atoms": 0.444, "formation_energy_eV_per_atom": -0.635, "structure_is_from": "Alexandria"}, {"formula": "Pd5Al2", "space_group": "Pnma", "share_of_atoms": 0.389, "formation_energy_eV_per_atom": -0.731, "structure_is_by_analogy": true}, {"formula": "MnPd2", "space_group": "Pnma", "share_of_atoms": 0.167, "formation_energy_eV_per_atom": -0.454, "structure_is_from": "the Materials Project"}], "energy_above_that_mixture_meV_per_atom": 31}, "notes_on_the_results": {"notes": ["In its magnetic order, a distortion strains the crystal by up to 0.2%, which is averaged out in the structure that is given."]}, "run_times": {"relaxation_and_ground_state": ["The learned potential PET-OMat, first guess at the structure, which DFT may not use (6 atoms): 6 s on 4 vCPUs (AMD EPYC).", "r²SCAN single point, 4 runs (6 atoms, spin-polarised): from 8 s (120 k-points) to 19 s (560 k-points, light settings) on 4 vCPUs (AMD EPYC), summing to 57 s.", "r²SCAN single point, 14 runs (spin-polarised): from 8 s (12 atoms, 270 k-points, light settings) to 49 s (12 atoms, 567 k-points) on 16 vCPUs, summing to 4.9 min.", "r²SCAN relaxation, 4 runs (spin-polarised): from 20 s (6 atoms, 540 k-points, 5 steps) to 58 s (12 atoms, 539 k-points, 6 steps) on 16 vCPUs, summing to 2.4 min.", "r²SCAN single point with band energies, 2 runs (12 atoms, 567 k-points, bands at 342 k-points, spin-polarised): 62 s to 1.8 min each on 16 vCPUs.", "Together these used 2.8 vCPU-hours."]}}